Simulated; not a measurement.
{"formula": "HgZrF6", "space_group": "Fm-3m", "property": "elastic stiffness", "method": {"name": "r²SCAN, from the stresses under strains of about 1% with the atoms relaxed, at 0 K", "program": "dft", "known_error": "In our tests of r²SCAN on semiconductors and insulators without moments, the bulk modulus was typically 6% from the measured one (167 crystals), and the shear modulus 4%, mostly too high (57)."}, "notes": ["The constants are the independent ones, in Voigt's notation.", "The first three moduli are a polycrystal's, as Hill's means of Reuss's and Voigt's bounds, and they give the sound speeds and the Debye temperature. The hydrostatic bulk modulus is a single crystal's, in the limit of zero pressure. The minimum conductivity is Cahill's estimate of what vibrations alone would carry in the same solid fully disordered, at high temperature, and isn't the crystal's.", "An elastically stable crystal can still have unstable vibrations.", "The values leave out spin–orbit coupling.", "The remaining notes are on the crystal's structure and ground state.", "The gap of a halide in r²SCAN is typically 25 to 35% too narrow, by our tests.", "With spin–orbit coupling a gap in r²SCAN is usually too narrow, so it needn't be nearer the real one than the gap without."], "caution": "Some of these results are doubtful; see the notes after them.", "values": {"bulk_modulus_GPa": 71.0, "shear_modulus_GPa": 14.2, "young_modulus_GPa": 39.9, "poisson_ratio": 0.41, "elastically_stable": true, "elastic_constants_GPa": {"C11": 134, "C12": 39.6, "C44": 4.4}, "density_g_per_cm3": 4.23, "hydrostatic_bulk_modulus_GPa": 71.0, "bulk_modulus_bounds_GPa": [71.0, 71.0], "shear_modulus_bounds_GPa": [6.9, 21.5], "universal_anisotropy_index": 11, "bulk_over_shear_modulus": 5.01, "young_moduli_along_x_y_z_GPa": [116, 116, 116], "linear_compressibilities_along_x_y_z_per_TPa": [4.69, 4.69, 4.69], "longitudinal_sound_speed_km_per_s": 4.61, "transverse_sound_speed_km_per_s": 1.83, "mean_sound_speed_km_per_s": 2.08, "debye_temperature_K": 228, "minimum_lattice_thermal_conductivity_W_per_m_K": 0.63}, "structure": {"cell": {"a": 8.607}, "sites": [["Hg", "4a", 0, 0, 0], ["Zr", "4b", 0.5, 0.5, 0.5], ["F", "24e", 0.2662, 0, 0]], "relaxed_in": "r²SCAN", "starting_structure": "a calculated one from the Open Quantum Materials Database"}, "ground_state": {"method": "r²SCAN", "program": "dft", "energy_above_hull_meV_per_atom": 68, "magnetic_order": "none"}, "notes_on_the_results": {"notes": ["The crystal is so anisotropic that its polycrystal's shear modulus, and what follows from that, is only a rough guide."]}, "run_times": {"this_property": ["r²SCAN relaxation in a fixed cell for the elastic constants, 3 runs (8 atoms, 5×5×5 k-mesh): from 8 s (1 step) to 13 s (3 steps) on 4 vCPUs (Intel Xeon), summing to 34 s."]}}